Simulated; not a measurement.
{"material": "Pm-3m LaCd(111) on P4₁2₁2 Ti₅Si₄(001)", "family": "joints between two conductors", "design": {"substrate": "Ti5Si4", "film": "LaCd", "fit": 1}, "method": "One abrupt interface between two stoichiometric slabs in vacuum, at 0 K, with the film strained to the substrate. Indices are on the axes of each space group's standard setting. Each crystal was relaxed beforehand in r²SCAN+rVV10 in VASP. The learned potential PET-MAD ranked its faces and endings, and with D3 chose the arrangement, and but for magnetic metals and some other magnets set the film's thinning and inner displacements and each slab's far face, which DFT holds as they are. r²SCAN+rVV10 in our DFT code (PAW, 480 eV, dipole correction) relaxed up to 6 Å on each side of the interface, and the same atoms of each slab alone, for up to three pairs of endings. The values are those of the pair with the highest work of separation less the cost of its two cuts, which is the potential's less what the bare slabs gain in DFT.", "check_against_measurements": {"summary": "The works were compared with published values for 30 pairs. The 6 pairs of solid elements, whose values rest on estimated surface energies, were 0.27 J/m² off (root mean square), but the 24 of a metal on a carbide, nitride or boride, mostly measured as liquid drops and then raised by 28% (the median by which the solid metals' calculated surface energies exceed their liquids' measured surface tensions), were 1.3 J/m² too high on average, and their differences hardly beat predicting none (1.15 against 1.26 J/m²). The work functions of 41 faces, nearly all of elements, were 0.31 eV off, and 0.11 eV too low on average. Works between other compounds, and the distance, are unchecked. About a fifth of the library was added after this comparison: most of its magnets, ordered alloys and semimetals, every crystal of over 24 atoms, and those with Pr, Nd or a noble gas.", "properties": {"work of separation": {"bar": "missed, with an error in a change of 1.18 J/m², against a bar of 0.45 and 1.44 for predicting no change", "least_change_taken_as_resolved": "1.45 J/m²"}, "contact potential": {"bar": "missed, with an error in a change of 0.41 eV, against a bar of 0.30 and 0.82 for predicting no change", "least_change_taken_as_resolved": "0.45 eV"}}}, "warnings": ["Only those faces of Ti₅Si₄ that have small cells were tried, so it may have one of lower energy.", "Nothing tests how far the two crystals would react in time, or whether this interface could be grown. Other faces, endings or oxygen contents can give very different values."], "caution": "Some of these results are doubtful; see the notes after them.", "substrate": {"formula": "Ti5Si4", "space_group": "P4_12_12", "lattice_lengths_A": [6.679, 6.679, 12.144], "face": "(001)", "cells_in_the_ending": 1, "outer_planes_before_relaxing": "Ti, Si₂ at 0.5 Å, Ti₂ at 1.1 Å, Si₂ at 1.8 Å", "on_the_relaxed_bare_face": "each element's outermost atom lies at a depth of 0.0 Å for Si and 0.2 Å for Ti", "bare_work_function_eV": 4.42}, "film": {"formula": "LaCd", "space_group": "Pm-3m", "lattice_lengths_A": [3.905, 3.905, 3.905], "face": "(111)", "cells_in_the_ending": 1, "outer_planes_before_relaxing": "La, Cd at 1.1 Å, La at 2.3 Å", "on_the_relaxed_bare_face": "each element's outermost atom lies at a depth of 0.0 Å for La and 0.9 Å for Cd", "note": "The lattice lengths are the unstrained crystal's, and the bare levels the strained film's.", "bare_work_function_eV": 2.51}, "fit": "5 cells of LaCd(111) on 3 of Ti₅Si₄(001), with [1-21] along [110], in 133.8 Å² and 168 atoms; the film is strained by +2.6% and −1.3% in the plane and −0.4% along its normal", "values": {"work_of_separation_J_per_m2": 2.48, "shortest_distance_across_A": 2.58, "contact_potential_eV": -1.91}, "standard_errors": {"work_of_separation_J_per_m2": 0.05, "contact_potential_eV": 0.2, "shortest_distance_across_A": 0.03}, "definitions": {"work_of_separation_J_per_m2": "The energy to part the interface into two relaxed slabs, with the film still strained.", "shortest_distance_across_A": "The shortest distance between an atom of the substrate and one of the film.", "contact_potential_eV": "The film's work function less the substrate's, on the bare faces that join.", "standard_errors": "Rough allowances for tied endings, a field in a slab, charge in r²SCAN's bands or a semimetal's gap on the k-mesh. They aren't statistical, and leave out the method's own error."}, "search": ["the learned potential PET-MAD, with D3's dispersion, relaxed 96 placings of 6 pairs of endings, and has a work of separation of 2.62 J/m² for this one", "Ti₅Si₄ ends, before relaxing and in one cell of its face, in Ti, Si₂ at 0.5 Å, Ti₂ at 1.1 Å, Si₂ at 1.8 Å", "LaCd ends, before relaxing and in one cell of its face, in La, Cd at 1.1 Å, La at 2.3 Å"], "other_endings": ["in the same DFT with Ti₅Si₄ ending in Si, Ti at 0.4 Å, Ti at 0.8 Å, Ti at 1.2 Å (the cut goes through a plane of Si₂, and leaves it partly filled, with Si), which ranks 0.06 J/m² behind: contact potential −1.52 eV and work of separation 2.57 J/m², with a bare work function of 4.03 eV for Ti₅Si₄ and Cd–Si nearest across (its joined cell's furthest atom, of Si, moved 2.08 Å; less sure, for a rearranged joined cell)", "in the same DFT with LaCd ending in Cd, La at 1.1 Å, Cd at 2.3 Å, which ranks 0.15 J/m² behind: contact potential −0.90 eV and work of separation 2.34 J/m², with a bare work function of 3.53 eV for LaCd and Cd–Si nearest across (its joined cell's furthest atom, of Cd, moved 2.25 Å; less sure, for a rearranged joined cell and a slab that may have changed form)", "another pair of endings ties with the first, in this ranking or in the potential's alone, so its values could have come first"], "bonding": "shortest distance across 2.58 Å (Cd–Si, the film's atom first); contacts within 1.17 times their covalent radii and 0.7 Å of both atoms' shortest: Cd–Si 3.7 per nm² at 2.58–2.82 Å, Cd–Ti 4.5 per nm² at 2.77–3.23 Å, La–Ti 10.5 per nm² at 2.87–3.70 Å, La–Si 12.0 per nm² at 2.93–3.34 Å", "structure": {"cell_A": [[6.679, 6.679, 0.0], [-13.357, 6.679, 0.0], [0.0, 0.0, 38.4]], "symbols": "Ti Ti Si Si Ti Ti Si Si Ti Ti Ti Si Si Ti Ti Si Si Ti Ti Ti Si Si Ti Ti Si Si Ti Ti Ti Si Si Ti Ti Si Si Ti Ti Ti Si Si Ti Ti Si Si Ti Ti Ti Si Si Ti Ti Si Si Ti Ti Ti Si Si Ti Ti Si Si Ti Ti Ti Si Si Ti Ti Si Si Ti Ti Ti Si Si Ti Ti Si Si Ti Ti Ti Si Si Ti Ti Si Si Ti Ti Ti Si Si Ti Ti Si Si Ti Ti Ti Si Si Ti Ti Si Si Ti Cd La Cd La Cd La Cd La Cd La Cd La Cd La Cd La Cd La Cd La Cd La Cd La Cd La Cd La Cd La Cd La Cd La Cd La Cd La Cd La Cd La Cd La Cd La Cd La Cd La Cd La Cd La Cd La Cd La Cd La", "substrate_atoms": 108, "positions_from_the_learned_potential_A": [[-4.55, 11.08, 6.99], [-9.08, 6.63, 7.57], [-7.03, 4.86, 7.45], [-4.14, 8.61, 7.77], [-2.26, 10.11, 8.32], [-12.3, 6.71, 8.42], [-0.94, 8.05, 9.04], [-10.36, 5.27, 9.17], [-5.64, 10.06, 9.43], [-7.82, 5.54, 9.89], [-3.3, 7.7, 10.32], [-1.33, 9.74, 10.67], [-5.31, 12.41, 10.85], [-0.02, 7.67, 11.4], [-3.31, 11.0, 11.49], [-4.72, 9.07, 11.99], [-8.68, 6.37, 12.17], [-6.7, 4.37, 12.55], [-2.2, 8.87, 12.94], [-4.36, 6.71, 13.32], [-6.36, 8.69, 13.71], [-9.07, 4.72, 13.89], [-4.33, 10.0, 14.44], [-0.98, 6.7, 14.46], [-5.72, 12.0, 15.1], [-3.07, 8.01, 15.19], [-1.01, 9.99, 15.54], [-5.53, 7.84, 16.01], [-10.03, 5.66, 16.43], [-5.27, 10.39, 16.81], [-1.39, 7.61, 16.79], [-6.69, 12.37, 17.52], [-3.4, 8.94, 17.56], [-1.94, 10.86, 18.07], [-4.81, 6.94, 18.33], [-6.74, 9.12, 18.38], [2.13, 4.4, 6.99], [4.28, 6.63, 7.57], [-7.03, 11.53, 7.45], [-10.82, 8.61, 7.77], [-8.94, 10.11, 8.32], [1.06, 6.71, 8.42], [-7.62, 8.05, 9.04], [3.0, 5.27, 9.17], [1.04, 3.38, 9.43], [-7.82, 12.22, 9.89], [-9.98, 7.7, 10.32], [-8.01, 9.74, 10.67], [1.37, 5.73, 10.85], [-6.7, 7.67, 11.4], [3.37, 4.32, 11.49], [1.96, 2.39, 11.99], [4.68, 6.37, 12.17], [-6.7, 11.05, 12.55], [-8.87, 8.87, 12.94], [-11.06, 6.7, 13.35], [0.31, 2.0, 13.71], [4.29, 4.72, 13.89], [2.36, 3.31, 14.42], [-7.65, 6.7, 14.47], [0.95, 5.29, 15.03], [-9.72, 8.0, 15.21], [-7.68, 9.99, 15.56], [-12.21, 7.82, 16.02], [3.26, 5.69, 16.41], [1.42, 3.68, 16.78], [-8.04, 7.61, 16.83], [-0.1, 5.57, 17.36], [-10.02, 8.94, 17.55], [-8.64, 10.94, 17.94], [-11.46, 7.02, 18.38], [0.04, 2.29, 18.34], [-4.55, 4.4, 6.99], [-2.4, 6.63, 7.57], [-0.35, 4.86, 7.45], [2.54, 8.61, 7.77], [-2.26, 3.43, 8.32], [-5.62, 6.71, 8.42], [-0.94, 1.37, 9.04], [-3.68, 5.27, 9.17], [-5.64, 3.38, 9.43], [-1.14, 5.54, 9.89], [3.38, 7.7, 10.32], [-1.33, 3.06, 10.67], [-5.31, 5.73, 10.85], [-0.02, 0.99, 11.4], [-3.31, 4.32, 11.49], [-4.72, 2.39, 11.99], [-2.0, 6.37, 12.17], [-0.02, 4.37, 12.55], [-2.2, 2.2, 12.94], [2.3, 6.69, 13.33], [0.31, 8.68, 13.7], [-2.39, 4.72, 13.89], [-4.32, 3.31, 14.41], [5.7, 6.7, 14.48], [-5.7, 5.31, 14.99], [3.61, 7.99, 15.18], [-1.02, 3.3, 15.57], [1.13, 7.81, 15.99], [-3.35, 5.64, 16.42], [-5.26, 3.7, 16.72], [-1.42, 0.92, 16.83], [-6.69, 5.6, 17.31], [-3.51, 2.23, 17.51], [-1.98, 4.1, 18.1], [1.66, 6.99, 18.45], [-0.04, 9.14, 18.27], [-2.23, 10.37, 31.41], [-9.85, 6.77, 30.53], [-6.76, 5.85, 29.63], [-2.31, 10.3, 28.28], [-9.9, 6.72, 27.24], [-6.79, 5.81, 26.13], [-2.34, 10.27, 25.01], [-9.79, 6.49, 23.65], [-6.5, 5.68, 22.77], [-1.8, 9.86, 21.2], [-10.37, 7.96, 20.54], [-7.82, 6.44, 19.78], [0.44, 1.02, 31.41], [-0.5, 4.09, 30.53], [2.59, 3.18, 29.63], [0.36, 0.95, 28.28], [-0.55, 4.05, 27.24], [2.56, 3.14, 26.13], [0.33, 0.92, 25.01], [-0.73, 3.92, 23.86], [2.42, 2.94, 22.93], [0.16, 0.8, 21.55], [-1.03, 3.71, 20.66], [2.29, 4.29, 19.74], [-7.57, 9.04, 31.41], [4.85, 5.43, 30.53], [-5.42, 11.2, 29.63], [-7.65, 8.96, 28.28], [4.8, 5.39, 27.24], [-5.46, 11.16, 26.13], [-7.68, 8.93, 25.01], [4.67, 5.43, 23.66], [-5.55, 11.1, 22.91], [-7.71, 8.73, 21.96], [-7.56, 11.34, 20.36], [-4.44, 11.1, 19.83], [-3.57, 5.03, 31.41], [-4.5, 8.1, 30.53], [-1.41, 7.19, 29.63], [-3.64, 4.96, 28.28], [-4.55, 8.06, 27.24], [-1.45, 7.15, 26.13], [-3.67, 4.92, 25.01], [-4.55, 8.07, 23.92], [-1.92, 6.77, 22.9], [-4.26, 4.68, 20.2], [-4.77, 8.0, 20.75], [-1.81, 6.81, 19.68], [1.78, 6.36, 31.41], [0.84, 9.44, 30.53], [-2.75, 1.85, 29.63], [1.7, 6.29, 28.28], [0.79, 9.4, 27.24], [-2.78, 1.81, 26.13], [1.67, 6.26, 25.01], [0.68, 9.33, 23.9], [-3.06, 1.92, 22.72], [1.1, 5.9, 22.06], [1.24, 8.61, 20.69], [4.28, 7.34, 19.8]], "relaxed_positions_A": [[-4.55, 11.08, 6.99], [-9.08, 6.63, 7.57], [-7.03, 4.86, 7.45], [-4.14, 8.61, 7.77], [-2.26, 10.11, 8.32], [-12.3, 6.71, 8.42], [-0.94, 8.05, 9.04], [-10.36, 5.27, 9.17], [-5.64, 10.06, 9.43], [-7.82, 5.54, 9.89], [-3.3, 7.7, 10.32], [-1.33, 9.74, 10.67], [-5.31, 12.41, 10.85], [-0.02, 7.67, 11.4], [-3.31, 11.0, 11.49], [-4.72, 9.07, 11.99], [-8.68, 6.37, 12.17], [-6.7, 4.37, 12.55], [-2.2, 8.87, 12.94], [-4.35, 6.71, 13.33], [-6.36, 8.69, 13.71], [-9.07, 4.72, 13.9], [-4.33, 10.0, 14.45], [-0.98, 6.7, 14.47], [-5.71, 12.01, 15.1], [-3.06, 8.0, 15.2], [-1.02, 9.97, 15.55], [-5.53, 7.84, 16.0], [-10.0, 5.65, 16.42], [-5.26, 10.41, 16.83], [-1.4, 7.59, 16.82], [-6.7, 12.39, 17.51], [-3.41, 8.93, 17.57], [-1.93, 10.84, 18.09], [-4.81, 6.92, 18.34], [-6.74, 9.13, 18.39], [2.13, 4.4, 6.99], [4.28, 6.63, 7.57], [-7.03, 11.53, 7.45], [-10.82, 8.61, 7.77], [-8.94, 10.11, 8.32], [1.06, 6.71, 8.42], [-7.62, 8.05, 9.04], [3.0, 5.27, 9.17], [1.04, 3.38, 9.43], [-7.82, 12.22, 9.89], [-9.98, 7.7, 10.32], [-8.01, 9.74, 10.67], [1.37, 5.73, 10.85], [-6.7, 7.67, 11.4], [3.37, 4.32, 11.49], [1.96, 2.39, 11.99], [4.68, 6.37, 12.17], [-6.7, 11.05, 12.55], [-8.87, 8.87, 12.94], [-11.05, 6.69, 13.36], [0.32, 2.01, 13.71], [4.3, 4.72, 13.9], [2.36, 3.31, 14.44], [-7.66, 6.7, 14.48], [0.96, 5.3, 15.04], [-9.72, 8.0, 15.21], [-7.65, 10.0, 15.57], [-12.21, 7.83, 16.0], [3.28, 5.68, 16.4], [1.43, 3.69, 16.79], [-8.04, 7.61, 16.84], [-0.08, 5.57, 17.39], [-10.0, 8.94, 17.56], [-8.61, 10.94, 17.95], [-11.45, 7.05, 18.36], [0.06, 2.29, 18.36], [-4.55, 4.4, 6.99], [-2.4, 6.63, 7.57], [-0.35, 4.86, 7.45], [2.54, 8.61, 7.77], [-2.26, 3.43, 8.32], [-5.62, 6.71, 8.42], [-0.94, 1.37, 9.04], [-3.68, 5.27, 9.17], [-5.64, 3.38, 9.43], [-1.14, 5.54, 9.89], [3.38, 7.7, 10.32], [-1.33, 3.06, 10.67], [-5.31, 5.73, 10.85], [-0.02, 0.99, 11.4], [-3.31, 4.32, 11.49], [-4.72, 2.39, 11.99], [-2.0, 6.37, 12.17], [-0.02, 4.37, 12.55], [-2.2, 2.2, 12.94], [2.31, 6.69, 13.34], [0.32, 8.68, 13.7], [-2.38, 4.72, 13.9], [-4.32, 3.31, 14.4], [5.69, 6.71, 14.49], [-5.69, 5.32, 14.98], [3.61, 8.0, 15.19], [-1.0, 3.3, 15.58], [1.13, 7.81, 15.99], [-3.35, 5.63, 16.41], [-5.28, 3.71, 16.7], [-1.43, 0.95, 16.86], [-6.7, 5.59, 17.31], [-3.53, 2.26, 17.51], [-2.0, 4.12, 18.15], [1.69, 7.0, 18.48], [-0.02, 9.13, 18.27], [-2.29, 10.31, 31.5], [-9.9, 6.71, 30.62], [-6.81, 5.79, 29.73], [-2.36, 10.24, 28.38], [-9.95, 6.67, 27.33], [-6.85, 5.76, 26.23], [-2.39, 10.21, 25.11], [-9.84, 6.47, 23.71], [-6.67, 5.61, 22.87], [-1.84, 9.8, 21.26], [-10.47, 7.91, 20.59], [-7.83, 6.45, 19.8], [0.39, 0.96, 31.5], [-0.55, 4.04, 30.62], [2.54, 3.12, 29.73], [0.31, 0.89, 28.38], [-0.6, 3.99, 27.33], [2.51, 3.08, 26.23], [0.28, 0.86, 25.11], [-0.78, 3.9, 23.93], [2.45, 2.93, 22.98], [0.06, 0.85, 21.75], [-0.95, 3.79, 20.66], [2.34, 4.27, 19.72], [-7.63, 8.98, 31.5], [4.79, 5.37, 30.62], [-5.48, 11.14, 29.73], [-7.71, 8.91, 28.38], [4.74, 5.33, 27.33], [-5.51, 11.1, 26.23], [-7.74, 8.87, 25.11], [4.66, 5.36, 23.75], [-5.58, 11.02, 22.96], [-7.71, 8.7, 21.93], [-7.56, 11.37, 20.38], [-4.44, 11.22, 19.84], [-3.62, 4.97, 31.5], [-4.56, 8.04, 30.62], [-1.47, 7.13, 29.73], [-3.7, 4.9, 28.38], [-4.61, 8.0, 27.33], [-1.5, 7.09, 26.23], [-3.73, 4.87, 25.11], [-4.62, 7.94, 23.93], [-1.75, 6.86, 23.01], [-4.27, 4.74, 20.35], [-4.79, 8.13, 20.66], [-1.82, 6.85, 19.71], [1.72, 6.31, 31.5], [0.78, 9.38, 30.62], [-2.8, 1.79, 29.73], [1.64, 6.23, 28.38], [0.74, 9.34, 27.33], [-2.84, 1.75, 26.23], [1.61, 6.2, 25.11], [0.64, 9.28, 23.97], [-3.11, 1.95, 22.78], [1.3, 5.95, 22.05], [1.2, 8.67, 20.7], [4.29, 7.42, 19.82]], "largest_force_eV_per_A": 0.056}, "notes_on_the_results": {"warnings": ["The joined cell has rearranged, moving an atom of La in LaCd by 1.5 Å, and another search could end elsewhere."]}, "run_times": ["structure search with the learned potential PET-MAD and D3 (168 atoms): 548 s on 16 vCPUs (AMD EPYC).", "r²SCAN+rVV10 relaxation of a slab in our DFT code, 7 runs (60 to 168 atoms): 127 to 2,570 s each on 16 vCPUs (Intel Xeon).", "r²SCAN+rVV10 single point of a slab in our DFT code, 7 runs (60 to 168 atoms): 77 to 826 s each on 16 vCPUs (Intel Xeon)."]}